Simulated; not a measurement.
{"formula": "Cu2ZrSb2O4Se2", "space_group": "I4/mmm", "property": "optical response and colour of a metal", "method": {"name": "r²SCAN", "program": "dft", "known_error": "In our tests on 21 metals, its reflectance near 633 nm missed the measured one by 4 percentage points in the median, but by 19 to 28 in copper, TiN and AuAl₂, and in an earlier test by 38 in VN."}, "notes": ["The spectrum is that of independent particles, without local fields or spin–orbit coupling. The free electrons' damping isn't calculated, but taken as 0.1 eV. The transitions between bands are smeared by 0.1 eV, and their lifetimes, which would smooth peaks and dips, are left out.", "A reflectance is a flat surface's at normal incidence, and the colour is that of its mirror reflection in daylight. They and ε are means over polarisations. The film is free-standing and has that mean ε, and the sunlight is AM1.5G. The sphere is far smaller than the wavelength, and a value for a range is a mean over photon energy. The dip is the lowest clear local minimum from 390 to 750 nm, and its place is only rough.", "The remaining notes are on the crystal's structure and ground state.", "r²SCAN puts Cu's and Ag's filled d levels too high, so such a compound's gap is typically 0.8 to 1.5 eV too narrow, and can close."], "caution": "Some of these results are doubtful; see the notes after them.", "values": {"unscreened_plasma_energy_of_free_electrons_eV": null, "polarisation_of_plasmon_and_onset": "none, as they are those of the mean ε", "lowest_plasmon_eV": null, "interband_onset_eV": 0.7, "reflectance_percent": {"450 nm": 33, "550 nm": 36, "633 nm": 39, "650 nm": 39}, "permittivity_at_633_nm": {"ε1": 11, "ε2": 11}, "dip_in_reflectance": {"wavelength_nm": 500, "reflectance_percent": 32}, "interband_ε2": {"0.5 eV": 0.03, "0.75 eV": 1.3, "1 eV": 2.4, "1.25 eV": 16, "1.5 eV": 9.3, "2 eV": 11, "3 eV": 9.2, "5 eV": 6.6}, "colour_CIELAB": {"L*": 66, "a*": 4, "b*": 4, "C*": 5}, "sunlight_absorbed_by_an_opaque_piece_percent": 61, "daylight_through_a_10_nm_film_percent": 40, "width_of_hyperbolic_range_eV": 0.0, "absorption_of_a_small_sphere_in_water_um2_per_um3": {"400 to 700 nm": 9.2, "700 to 1350 nm": 3.2}, "mean_interband_ε2_from_800_to_2500_nm": 6.0}, "structure": {"cell": {"a": 3.713, "c": 23.578}, "sites": [["Cu", "4d", 0, 0.5, 0.25], ["Zr", "2a", 0, 0, 0], ["Sb", "4e", 0, 0, 0.3941], ["O", "8g", 0, 0.5, 0.0534], ["Se", "4e", 0, 0, 0.1795]], "relaxed_in": "r²SCAN", "starting_structure": "a calculated one from the Alexandria database"}, "ground_state": {"method": "r²SCAN", "program": "dft", "energy_above_hull_meV_per_atom": 101, "magnetic_order": "none"}, "notes_on_the_results": {"notes": ["In this method it is a semimetal, whose few free carriers depend on how the Fermi level is smeared. Their plasma energy comes out about 0.2 eV, which is too rough to count as a value, and the plasmon gets none either.", "Up to 8 eV, the mean ε₂ of the transitions between bands has local peaks of 16 at 1.3 eV, 11 at 2.0 eV, 15 at 3.5 eV and 11 at 5.9 eV. It first reaches 1 at 0.70 eV.", "At 633 nm, depending on the polarisation, it reflects 40% across c and 37% along c, a contrast of 4 points by the unrounded values.", "Between 0.5 and 5 eV, a small sphere of it in water absorbs with its most prominent peak at 4.52 eV, where its cross-section for each volume is 43 μm² per μm³ and ε is 1.6 + 7.2i for the polarisation that absorbs most. The sphere's plasmon needs ε₁ near −3.5 and a small ε₂.", "From 3.58 eV to 4.11 eV, ε₁ is negative for one polarisation and positive for another, and that is the widest of several such stretches. But to count as hyperbolic it has to be larger in size than ε₂ in both, and no such range is 0.05 eV wide. Within that stretch it comes nearest at 3.96 eV, where ε is 3.1 + 10i across c and −1.5 + 8.8i along c."]}, "run_times": {"this_property": ["r²SCAN single point with independent-particle optics (11 atoms, 400 k-points, 100-point k-mesh for the optics, 123 bands, k·p interpolation between the k-points): 62 s on 4 vCPUs (AMD EPYC)."]}}